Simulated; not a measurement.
{"series": "Reduction of Co(III) with only water's ligands, at a net charge of q, to Co(II), with a proton for each electron", "what_changes": "the net charge q, by protons", "about": "These values are gathered from the members' own records, and the series may have further members that aren't given here. A pair of members is compared in the methods that have both. The methods disagree on it if two put it in opposite orders, each by more than any stated margin, and it's otherwise too close to tell if one is within that margin. Signs are counted likewise. A percentage is null where the mean size is within the margin. Agreement between methods doesn't show that they're right.", "quantities": [{"quantity": "standard potential against the hydrogen electrode, in V, with 12 outer waters", "methods_and_checks": ["Single points in def2-TZVPD and SMD water, with any CCSD(T) in a local approximation (DLPNO) and near its basis limit, on B3LYP-D4's structures and vibrations of the lowest forms that a learned potential proposed, at 25 °C. Any CCSD(T) has ωB97M-V's outer waters. All methods share their arrangements, which scatter by about 6 kJ/mol a solute, so small differences between members may be chance. Against 76 potentials that were measured, or follow from measured constants, ωB97M-V's values with 12 outer waters were 0.20 V off on average (34% of their mean size), with a mean error of +0.12. The other methods' average misses were: PBE0-D3(BJ) 0.19, r²SCAN-D4 0.31, CCSD(T) 0.08 (on 12). Between like-charged cases that differ only in the ion or the ligand, the 104 changes were off by 35% of their measured mean size, and 96% of the 83 of 0.2 V or more had the right sign. Within one oxidation state, the 46 changes were off by 14% of their measured mean size, and 100% of the 35 of 0.2 V or more had the right sign. The check of ωB97M-V, whose marks were 0.3 V, 50% and 85%, was passed."], "members": [{"member": "q = +2", "note": "[Co(OH)(H₂O)₅]²⁺ + H⁺ + e⁻ ⇌ [Co(H₂O)₆]²⁺.", "ωB97M-V": 1.92, "PBE0-D3(BJ)": 2.06, "r²SCAN-D4": 1.07}, {"member": "q = +1", "note": "[Co(OH)₂(H₂O)₄]⁺ + H⁺ + e⁻ ⇌ [Co(OH)(H₂O)₅]⁺.", "ωB97M-V": 1.81, "PBE0-D3(BJ)": 1.99, "r²SCAN-D4": 1.0}, {"member": "q = 0", "note": "[Co(OH)₃(H₂O)₃] + H⁺ + e⁻ ⇌ [Co(OH)₂(H₂O)₄].", "ωB97M-V": 1.55, "PBE0-D3(BJ)": 1.71, "r²SCAN-D4": 0.79}, {"member": "q = −1", "note": "[Co(OH)₄(H₂O)₂]⁻ + H⁺ + e⁻ ⇌ [Co(OH)₃(H₂O)₂]⁻ + H₂O.", "ωB97M-V": 1.38, "PBE0-D3(BJ)": 1.62, "r²SCAN-D4": 0.66}], "agreement": {"margin": 0.05, "all methods": {"on_each_member's_sign": {"agree": 4, "disagree": 0}, "on_each_pair's_order": {"agree": 6, "disagree": 0}}, "PBE0-D3(BJ) against ωB97M-V": {"on_each_member's_sign": {"agree": 4, "disagree": 0}, "on_each_pair's_order": {"agree": 6, "disagree": 0}, "mean_difference": 0.18, "mean_absolute_difference_as_percent_of_the_mean_size": 10.8, "mean_absolute_difference_in_changes_between_members_as_percent_of_their_mean_size": 17.0}, "r²SCAN-D4 against ωB97M-V": {"on_each_member's_sign": {"agree": 4, "disagree": 0}, "on_each_pair's_order": {"agree": 6, "disagree": 0}, "mean_difference": -0.785, "mean_absolute_difference_as_percent_of_the_mean_size": 47.1, "mean_absolute_difference_in_changes_between_members_as_percent_of_their_mean_size": 23.4}}}, {"quantity": "standard potential against the hydrogen electrode, in V, with no outer waters", "methods_and_checks": ["Single points in def2-TZVPD and SMD water, with any CCSD(T) in a local approximation (DLPNO) and near its basis limit, on B3LYP-D4's structures and vibrations of the lowest forms that a learned potential proposed, at 25 °C. Each species' form was chosen by ωB97M-V, allowing for outer waters, and so needn't be its lowest without them, or in another method. Against 76 potentials that were measured, or follow from measured constants, ωB97M-V's values with no outer waters were 0.47 V off on average (83% of their mean size), with a mean error of +0.43. The other methods' average misses were: PBE0-D3(BJ) 0.36, r²SCAN-D4 0.27, LC-ωPBE-D3(BJ) 0.44, CCSD(T) 0.29 (on 12). Between like-charged cases that differ only in the ion or the ligand, the 104 changes were off by 29% of their measured mean size, and 99% of the 83 of 0.2 V or more had the right sign. Within one oxidation state, the 46 changes were off by 18% of their measured mean size, and 100% of the 35 of 0.2 V or more had the right sign. The check of ωB97M-V, whose marks were 0.3 V, 50% and 85%, was missed."], "members": [{"member": "q = +2", "note": "[Co(OH)(H₂O)₅]²⁺ + H⁺ + e⁻ ⇌ [Co(H₂O)₆]²⁺.", "ωB97M-V": 2.46, "PBE0-D3(BJ)": 2.62, "r²SCAN-D4": 1.67, "LC-ωPBE-D3(BJ)": 2.45}, {"member": "q = +1", "note": "[Co(OH)₂(H₂O)₄]⁺ + H⁺ + e⁻ ⇌ [Co(OH)(H₂O)₅]⁺.", "ωB97M-V": 1.93, "PBE0-D3(BJ)": 2.06, "r²SCAN-D4": 1.15, "LC-ωPBE-D3(BJ)": 1.91}, {"member": "q = 0", "note": "[Co(OH)₃(H₂O)₃] + H⁺ + e⁻ ⇌ [Co(OH)₂(H₂O)₄].", "ωB97M-V": 1.54, "PBE0-D3(BJ)": 1.67, "r²SCAN-D4": 0.74, "LC-ωPBE-D3(BJ)": 1.51}, {"member": "q = −1", "note": "[Co(OH)₄(H₂O)₂]⁻ + H⁺ + e⁻ ⇌ [Co(OH)₃(H₂O)]⁻ + 2 H₂O.", "ωB97M-V": 1.71, "PBE0-D3(BJ)": 1.96, "r²SCAN-D4": 0.97, "LC-ωPBE-D3(BJ)": 1.87}], "agreement": {"margin": 0.05, "all methods": {"on_each_member's_sign": {"agree": 4, "disagree": 0}, "on_each_pair's_order": {"agree": 5, "disagree": 0, "too_close_to_tell": 1}}, "PBE0-D3(BJ) against ωB97M-V": {"on_each_member's_sign": {"agree": 4, "disagree": 0}, "on_each_pair's_order": {"agree": 6, "disagree": 0}, "mean_difference": 0.168, "mean_absolute_difference_as_percent_of_the_mean_size": 8.8, "mean_absolute_difference_in_changes_between_members_as_percent_of_their_mean_size": 13.1}, "r²SCAN-D4 against ωB97M-V": {"on_each_member's_sign": {"agree": 4, "disagree": 0}, "on_each_pair's_order": {"agree": 6, "disagree": 0}, "mean_difference": -0.778, "mean_absolute_difference_as_percent_of_the_mean_size": 40.7, "mean_absolute_difference_in_changes_between_members_as_percent_of_their_mean_size": 6.4}, "LC-ωPBE-D3(BJ) against ωB97M-V": {"on_each_member's_sign": {"agree": 4, "disagree": 0}, "on_each_pair's_order": {"agree": 5, "disagree": 0, "too_close_to_tell": 1}, "mean_difference": 0.025, "mean_absolute_difference_as_percent_of_the_mean_size": 2.9, "mean_absolute_difference_in_changes_between_members_as_percent_of_their_mean_size": 19.5}}}]}